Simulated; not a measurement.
{"formula": "CaCu2Ge", "space_group": "P6_3/mmc", "property": "optical response and colour of a metal", "method": {"name": "r²SCAN", "program": "dft", "known_error": "In our tests on 21 metals, its reflectance near 633 nm missed the measured one by 4 percentage points in the median, but by 19 to 28 in copper, TiN and AuAl₂, and in an earlier test by 38 in VN."}, "notes": ["The spectrum is that of independent particles, without local fields or spin–orbit coupling. The free electrons' damping isn't calculated, but taken as 0.1 eV. The transitions between bands are smeared by 0.1 eV, and their lifetimes, which would smooth peaks and dips, are left out.", "A reflectance is a flat surface's at normal incidence, and the colour is that of its mirror reflection in daylight. They and ε are means over polarisations. The film is free-standing and has that mean ε, and the sunlight is AM1.5G. The sphere is far smaller than the wavelength, and a value for a range is a mean over photon energy. The dip is the lowest clear local minimum from 390 to 750 nm, and its place is only rough.", "r²SCAN puts the filled d bands of Cu too high, so any transitions from them begin too low, in a true metal by some tenths of an eV.", "The lowest plasmon is taken as the first energy at which ε₁ rises through zero with an ε₂ under 2, or under 5 if that zero is sharp. The strongest peak of energy loss can lie far higher. Over 8 eV ε₁ often grazes zero, so the plasmon can be many eV wide, and another zero could have counted. Its energy hasn't been tested against measurement."], "structure": {"cell": {"a": 4.151, "c": 9.857}, "sites": [["Ca", "2c", "1/3", "2/3", 0.25], ["Cu", "4f", "1/3", "2/3", 0.5469], ["Ge", "2a", 0, 0, 0]], "relaxed_in": "r²SCAN", "starting_structure": "a calculated one from the Alexandria database"}, "values": {"unscreened_plasma_energy_of_free_electrons_eV": 5.2, "least_unscreened_plasma_energy_over_polarisations_eV": 3.28, "polarisation_of_plasmon_and_onset": "across c", "lowest_plasmon_eV": 12.9, "interband_onset_eV": null, "reflectance_percent": {"450 nm": 40, "550 nm": 50, "633 nm": 59, "650 nm": 60}, "permittivity_at_633_nm": {"ε1": -6.0, "ε2": 13}, "dip_in_reflectance": {"wavelength_nm": 460, "reflectance_percent": 39}, "interband_ε2": {"0.5 eV": 31, "0.75 eV": 19, "1 eV": 11, "1.25 eV": 12, "1.5 eV": 13, "2 eV": 12, "3 eV": 9.6, "5 eV": 5.5}, "plasmonic_quality_−ε1/ε2_at_633_nm": 0.47, "colour_CIELAB": {"L*": 76, "a*": 5, "b*": 11, "C*": 12}, "sunlight_absorbed_by_an_opaque_piece_percent": 43, "daylight_through_a_10_nm_film_percent": 41, "width_of_hyperbolic_range_eV": 0.29, "absorption_of_a_small_sphere_in_water_um2_per_um3": {"400 to 700 nm": 24, "700 to 1350 nm": 5.8}, "mean_interband_ε2_from_800_to_2500_nm": 16}, "ground_state": {"method": "r²SCAN", "program": "dft", "energy_above_hull_meV_per_atom": 82, "magnetic_order": "none"}, "notes_on_the_results": {"notes": ["The free electrons' plasma energy is 5.20 eV (5.9 across c and 3.3 along c). The plasmon is given for light polarised across c, where the crystal conducts best. That polarisation's ε₁ first rises through zero at 2.72 eV, but with an ε₂ of 9.2 that is too damped to count as a plasmon. The lowest zero that is sharp, or has little loss, is the plasmon at 12.90 eV.", "Up to 8 eV, the mean ε₂ of the transitions between bands has local peaks of 19 at 1.7 eV and 10 at 2.9 eV. For light polarised across c, the ε₂ of the transitions between bands is already over 1 at 0.3 eV, the lowest energy that is looked at, so no onset is given. A clear window, in which it stays under 1 just above the plasmon, is looked for only where the plasmon lies under 5 eV.", "At 633 nm, depending on the polarisation, it reflects 61% across c and 54% along c, a contrast of 7 points.", "The absorption of a small sphere of it in water has no strong, clear peak between 0.5 and 5 eV, but rises to 76 μm² per μm³ by 5 eV. The sphere's plasmon needs ε₁ near −3.5 and a small ε₂.", "From 0.96 eV to 1.25 eV the crystal is hyperbolic: ε₁ is negative for one polarisation and positive for another, and in both larger in size than ε₂. The loss matters least at 1.12 eV, where ε is −22 + 16i across c and 9.9 + 6.9i along c. Its lower end is set by the positive ε₁, and just beyond it ε is 5.8 + 5.8i along c. Its upper end is set by the negative ε₁, and just beyond it ε is −16 + 16i across c."]}, "run_times": {"this_property": ["r²SCAN single point with independent-particle optics (8 atoms, 605 k-points, 118 bands, k·p interpolation between the k-points): 76 s on 4 vCPUs (AMD EPYC)."]}}